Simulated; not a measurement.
{"formula": "C10H18AgN3O6", "space_group": "P-1", "property": "relaxed structure and formation energy", "method": {"name": "r²SCAN+rVV10", "program": "dft", "known_error": "On molecular and organic crystals with hydrogen in our tests, none with a Hubbard U, it put 14 formation energies 0.1 eV per atom below their measured enthalpies, and made volumes 5% too small, on average. Its competing phases and elements may have used any of our builds. Put on one zero, their energies agreed within 0.13 meV per atom in nine of ten, but about one magnetic run in fifty ended in another state."}, "notes": ["DFT took every step of the relaxation. No distortion of lower symmetry was looked for, except any that an order of spins or orbitals brings, so the crystal may be unstable against one.", "The hull is built from a list of measured and predicted phases of these elements, in the same method. Most of those were relaxed by a learned potential and then loosely by DFT, which in a few left the potential's cell as it was.", "In our tests the cohesive energies of 22 transition metals missed by 0.4 eV per atom on average, and a compound carries its elements' errors in proportion.", "The formation energy leaves out zero-point energy, which matters with so much hydrogen, and in our tests those of compounds rich in N–H bonds lay 0.06 to 0.19 eV per atom below their measured enthalpies.", "An organic compound can lie far above the hull and still keep, since its bonds change only over high barriers.", "The groups are judged by their atoms' distances, and leave out bonds to metals.", "A label such as C1 counts that element's sites, in the structure's order.", "The formation energy is relative to fcc Ag, graphite, O₂ molecules, N₂ molecules and H₂ molecules.", "Our list of phases has no other structure of this formula, so none was compared.", "r²SCAN+rVV10 puts Cu's and Ag's filled d levels too high, so such a compound's gap is typically 0.6 to 1.1 eV too narrow, and can close."], "caution": "Some of these results are doubtful; see the notes after them.", "structure": {"cell": {"a": 7.418, "b": 8.347, "c": 11.6, "alpha": 69.39, "beta": 79.29, "gamma": 86.1}, "sites": [["Ag", "2i", 0.1775, 0.413, 0.2999], ["C", "2i", 0.0986, 0.2447, 0.9563], ["C", "2i", 0.0628, 0.1143, 0.8065], ["C", "2i", 0.119, 0.8301, 0.1869], ["C", "2i", 0.086, 0.7062, 0.0354], ["C", "2i", 0.2207, 0.294, 0.0295], ["C", "2i", 0.171, 0.1528, 0.878], ["C", "2i", 0.1971, 0.7418, 0.1068], ["C", "2i", 0.2079, 0.671, 0.7211], ["C", "2i", 0.4121, 0.7137, 0.6837], ["C", "2i", 0.5396, 0.185, 0.2405], ["O", "2i", 0.1558, 0.2668, 0.1427], ["O", "2i", 0.1517, 0.9017, 0.3572], ["O", "2i", 0.2144, 0.0769, 0.5196], ["O", "2i", 0.3718, 0.3595, 0.9691], ["O", "2i", 0.3927, 0.8246, 0.252], ["O", "2i", 0.3644, 0.3295, 0.577], ["N", "2i", 0.1254, 0.6064, 0.6394], ["N", "2i", 0.2272, 0.8555, 0.2684], ["N", "2i", 0.4718, 0.4426, 0.2967], ["H", "2i", 0.086, 0.077, 0.5563], ["H", "2i", 0.1159, 0.0415, 0.7469], ["H", "2i", 0.1306, 0.7839, 0.7275], ["H", "2i", 0.2219, 0.0339, 0.4514], ["H", "2i", 0.1432, 0.6378, -0.0268], ["H", "2i", 0.1518, 0.6905, 0.55], ["H", "2i", 0.1837, 0.5746, 0.8146], ["H", "2i", 0.187, 0.4944, 0.6357], ["H", "2i", 0.3133, 0.1129, 0.8736], ["H", "2i", 0.3946, 0.1515, 0.2657], ["H", "2i", 0.3414, 0.7079, 0.0972], ["H", "2i", 0.3132, 0.2528, 0.5446], ["H", "2i", 0.5237, 0.5296, 0.2108], ["H", "2i", 0.4832, 0.4925, 0.3634], ["H", "2i", 0.3796, 0.9323, 0.7433], ["H", "2i", 0.4437, 0.2566, 0.6317], ["H", "2i", 0.5622, 0.2606, 0.1408], ["H", "2i", 0.4418, 0.7903, 0.5841]], "relaxed_in": "r²SCAN+rVV10", "before_relaxation": {"source": "a measured one from the Crystallography Open Database", "space_group": "P-1", "cell": {"a": 7.139, "b": 7.509, "c": 14.007, "alpha": 78.5, "beta": 78.79, "gamma": 82.02}, "sites": [["Ag", "2i", 0.0896, 0.3963, 0.361], ["C", "2i", 0.0562, 0.2253, 0.9293], ["C", "2i", 0.0819, 0.1235, 0.7782], ["C", "2i", 0.1168, 0.8622, 0.2108], ["C", "2i", 0.1398, 0.7617, 0.0573], ["C", "2i", 0.1476, 0.2754, 0.0034], ["C", "2i", 0.1697, 0.168, 0.8478], ["C", "2i", 0.2249, 0.8044, 0.1278], ["C", "2i", 0.2702, 0.639, 0.7167], ["C", "2i", 0.4747, 0.6896, 0.7031], ["C", "2i", 0.4791, 0.3035, 0.1966], ["O", "2i", 0.0489, 0.3129, 0.0785], ["O", "2i", 0.1152, 0.9926, 0.3515], ["O", "2i", 0.2259, 0.029, 0.522], ["O", "2i", 0.3182, 0.2793, 0.9865], ["O", "2i", 0.3866, 0.8477, 0.2854], ["O", "2i", 0.4268, 0.2834, 0.5589], ["N", "2i", 0.2093, 0.6216, 0.6244], ["N", "2i", 0.2132, 0.9037, 0.2892], ["N", "2i", 0.3843, 0.4365, 0.3469], ["H", "2i", 0.108, 0.052, 0.556], ["H", "2i", 0.154, 0.097, 0.714], ["H", "2i", 0.186, 0.739, 0.741], ["H", "2i", 0.195, 0.03, 0.463], ["H", "2i", 0.206, 0.724, 0.005], ["H", "2i", 0.24, 0.717, 0.5772], ["H", "2i", 0.27, 0.522, 0.761], ["H", "2i", 0.284, 0.532, 0.598], ["H", "2i", 0.301, 0.162, 0.84], ["H", "2i", 0.343, 0.292, 0.207], ["H", "2i", 0.356, 0.789, 0.114], ["H", "2i", 0.38, 0.19, 0.544], ["H", "2i", 0.405, 0.549, 0.311], ["H", "2i", 0.41, 0.435, 0.409], ["H", "2i", 0.442, 0.792, 0.833], ["H", "2i", 0.485, 0.231, 0.6098], ["H", "2i", 0.485, 0.421, 0.1541], ["H", "2i", 0.499, 0.795, 0.656]]}}, "values": {"formation_energy_eV_per_atom": -0.347, "energy_above_hull_meV_per_atom": 253, "cohesive_energy_eV_per_atom": 4.39, "band_gap_eV": 1.04, "gap_is_direct": true, "least_direct_gap_eV": 1.04, "density_g_per_cm3": 1.93, "volume_Å3_per_atom": 8.69, "magnetic_order": "none", "covalent_groups_of_non_metals_per_formula_unit": {"C7H4NO4": 1, "C3H10N2": 1, "H2O": 2}, "dimensions_of_bonding": 1, "is_polar": false, "nearest_neighbours_Å": {"O–H": 0.97, "N–H": 1.02, "C–H": 1.08, "O–N": 1.23, "C–O": 1.25, "C–C": 1.38, "Ag–N": 2.21}, "neighbours": {"Ag": "2 N at 2.21 and 2.23 Å (162° apart), 1 O at 2.56 Å and 1 C at 2.86 Å [AgN₂OC, with angles of 87 to 162°; 1 more C at 3.06 Å]", "C1": "3 C (2 at 1.40 and 1 at 1.51 Å)", "C2, C4 and C6": "1 H at 1.08 Å and 2 C at 1.38 to 1.40 Å (C–C–C 119 to 121°)", "C3": "2 C at 1.39 and 1.40 Å and 1 N at 1.42 Å", "C5": "2 O at 1.25 and 1.26 Å (128° apart) and 1 C at 1.51 Å", "C7": "1 H at 1.08 Å, 2 C at 1.38 and 1.40 Å (C–C–C 118°) and 1 Ag at 2.86 Å", "C8": "2 H at 1.09 Å (106° apart), 1 N at 1.48 Å and 1 C at 1.53 Å (N–C–C 117°)", "C9": "1 H at 1.09 Å, 1 N at 1.49 Å and 2 C at 1.52 and 1.53 Å", "C10": "3 H at 1.09 Å and 1 C at 1.52 Å", "O1": "1 C at 1.26 Å and 1 Ag at 2.56 Å (C–O–Ag 135°)", "O2 and O5": "1 N at 1.23 to 1.25 Å", "O3 and O6": "2 H at 0.97 Å (104 to 107° apart)", "O4": "1 C at 1.25 Å", "N1 and N3": "2 H at 1.02 to 1.03 Å (105 to 108° apart), 1 C at 1.48 to 1.49 Å and 1 Ag at 2.21 to 2.23 Å (C–N–Ag 110 to 117°)", "N2": "2 O at 1.23 and 1.25 Å (122° apart) and 1 C at 1.42 Å", "H1, H4, H12 and H16": "1 O at 0.97 Å, facing 1 O at 1.82 to 1.95 Å (O–H···O 158 to 170°)", "H2, H3, H5, H7, H9, H10, H11, H15, H17 and H18": "1 C at 1.08 to 1.09 Å", "H6 and H14": "1 N at 1.02 Å, facing 1 O at 2.28 to 2.31 Å (N–H···O 148 to 168°)", "H8": "1 N at 1.02 Å, facing 1 O at 2.04 Å (N–H···O 160°)", "H13": "1 N at 1.03 Å, facing 1 O at 1.99 Å (N–H···O 164°)"}, "lowest_mixture_of_other_formulas": [{"formula": "(NH4)2CO3·H2O", "space_group": "Pnma", "share_of_atoms": 0.336, "formation_energy_eV_per_atom": -0.855, "structure_is_from": "OQMD"}, {"formula": "NH3·H2O", "space_group": "Pbca", "share_of_atoms": 0.276, "formation_energy_eV_per_atom": -0.675}, {"formula": "C", "share_of_atoms": 0.243}, {"formula": "H2O", "space_group": "R-3", "share_of_atoms": 0.118, "formation_energy_eV_per_atom": -1.067, "structure_is_from": "the Materials Project"}, {"formula": "Ag", "share_of_atoms": 0.026}], "energy_above_that_mixture_meV_per_atom": 253}, "measured": ["The calculation began from the structure of COD 8100342 (Zhu et al., Zeitschrift für Kristallographie - New Crystal Structures 218, 249, 2003)."], "notes_on_the_results": {"notes": ["The crystal's relaxation moved far from the starting structure.", "Its volume ends 8% smaller and its cell's c ends 17% shorter than in the measured structure from which it began. The calculation leaves out thermal and zero-point expansion.", "The strongest bonds, judged by their lengths, form chains and separate H₂O groups, and the shortest contact between those is O–H at 1.82 Å. That joins two of one kind of part, and not parts of different kinds. Between atoms other than H it is O–O at 2.78 Å.", "Started from a learned potential's guess instead, DFT ends with 70 of the 76 atoms over 0.15 Å from the places that are given, by up to 0.95 Å for H, in a cell that is strained by up to 5%. That is 7 meV lower for all 76 atoms together, though on another k-mesh.", "No moments survive from a start with parallel spins.", "The band gap is direct, at the zone-boundary point k = (0, 0.5, 0). Here k is in the reciprocal axes of the conventional cell."]}, "run_times": {"relaxation_and_ground_state": ["The learned potential PET-MAD, first guess at the structure, which DFT may not use (76 atoms): 86 s on 4 vCPUs (AMD EPYC).", "r²SCAN+rVV10 single point, 3 runs (76 atoms): from 22 s (18 k-points, spin-polarised) to 37 s (96 k-points) on 16 vCPUs (AMD EPYC), summing to 86 s.", "r²SCAN+rVV10 relaxation, 7 runs (76 atoms): from 11 s (12 k-points, 2 steps) to 86 s (36 k-points, 16 steps) on 16 vCPUs (AMD EPYC), summing to 5.1 min.", "r²SCAN+rVV10 single point with band energies, 2 runs (76 atoms, 18 k-points): 19 s (bands at 24 k-points) and 37 s (bands at 93 k-points) on 16 vCPUs (AMD EPYC).", "Together these used 2.1 vCPU-hours."]}}